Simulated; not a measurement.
{"formula": "Cs2NpI2Br4", "space_group": "I4/mmm", "property": "relaxed structure and formation energy", "method": {"name": "r²SCAN+U (U = 1 eV on Np)", "program": "dft", "known_error": "On 18 oxides and halides of Np and Pu in our tests, each left out of the fit of its elements' energies, it missed measured formation enthalpies by 0.04 eV per atom on average, but, partly against estimated enthalpies, it put some halides 0.05 to 0.27 too low."}, "notes": ["A learned potential took the relaxation's first steps, and DFT finished it. No distortion of lower symmetry was looked for, except any that an order of spins or orbitals brings, so the crystal may be unstable against one.", "The values with spin–orbit coupling rest on a further run, with no atom moved and the spins started along c. All the others leave it out.", "The hull is built from a list of measured and predicted phases of these elements, in the same method. Most of those were relaxed by a learned potential and then loosely by DFT, which in a few left the potential's cell as it was.", "The energies of the metals with a U, and of O₂, F₂ and Cl₂, each have a shift that is fitted to measured formation enthalpies.", "In our tests on halides, partly against estimated enthalpies, the method favoured trivalent Np too much, by up to 0.25 eV per atom, which bears on the energy above the hull.", "The formation energy is relative to bcc Cs, Np's fitted energy, solid I₂ and solid Br₂.", "Our list of phases has no other structure of this formula, so none was compared.", "The moments on neptunium are the spins alone, without the orbital moment, which opposes the spin and is usually as large or larger. The real moments on neptunium, and their order, may be quite different, or they may vanish.", "Neptunium has no stable isotope, so this crystal is radioactive.", "Its gap is called direct or indirect in the zone of the magnetic cell, which is twice as large as the crystal's primitive cell and folds its bands.", "The formation energy isn't corrected for spin–orbit coupling.", "In our tests on NpO₂ and PuO₂, the gap in r²SCAN+U was 0.9 to 1.4 eV too narrow (against the measured gaps in McCleskey et al., J. Appl. Phys. 113, 013515, 2013).", "With spin–orbit coupling a gap in r²SCAN+U is usually too narrow, so it needn't be nearer the real one than the gap without.", "r²SCAN+U can choose the wrong magnetic order, or give one to a crystal that really has none."], "caution": "Some of these results are doubtful; see the notes after them.", "values": {"formation_energy_eV_per_atom": -1.776, "energy_above_hull_meV_per_atom": 4, "band_gap_eV": 1.84, "gap_is_direct": false, "least_direct_gap_eV": 1.86, "density_g_per_cm3": 4.68, "volume_Å3_per_atom": 42.42, "magnetic_order": "antiferromagnetic", "kind_of_order_is_decided_in_this_method": true, "net_moment_μB_per_formula_unit": 0.0, "band_gap_with_spin_orbit_eV": 1.66, "dimensions_of_bonding": 3, "is_polar": false, "nearest_neighbours_Å": {"Np–Br": 2.76, "Np–I": 3.01, "Cs–I": 4.07}, "neighbours": {"Cs": "4 I at 4.07 Å and 8 Br at 4.08 Å [CsI₄Br₈ cuboctahedron]", "Np": "4 Br at 2.76 Å and 2 I at 3.01 Å [NpBr₄I₂ octahedron]", "I": "1 Np at 3.01 Å and 4 Cs at 4.07 Å", "Br": "1 Np at 2.76 Å and 4 Cs at 4.08 Å"}, "lowest_mixture_of_other_formulas": [{"formula": "Cs2NpBr6", "space_group": "I4/mmm", "share_of_atoms": 0.667, "formation_energy_eV_per_atom": -1.923, "structure_is_from": "the Materials Project"}, {"formula": "Cs2NpI6", "space_group": "Fm-3m", "share_of_atoms": 0.333, "formation_energy_eV_per_atom": -1.495, "structure_is_by_analogy": true}], "energy_above_that_mixture_meV_per_atom": 4}, "structure": {"cell": {"a": 8.127, "c": 11.562}, "sites": [["Cs", "4d", 0, 0.5, 0.25], ["Np", "2a", 0, 0, 0], ["I", "4e", 0, 0, 0.2605], ["Br", "8h", 0.2404, 0.2404, 0]], "relaxed_in": "r²SCAN+U (U = 1 eV on Np)", "before_relaxation": {"source": "a calculated one from the Alexandria database", "space_group": "I4/mmm", "cell": {"a": 8.266, "c": 11.721}, "sites": [["Cs", "4d", 0, 0.5, 0.25], ["Np", "2a", 0, 0, 0], ["I", "4e", 0, 0, 0.2578], ["Br", "8h", 0.2367, 0.2367, 0]]}}, "notes_on_the_results": {"notes": ["The spins lie 8.1 Å or more apart and hardly couple, so they would be paramagnetic at all but the lowest temperatures.", "Occupations of the f shells' natural orbitals, out of 1 for each spin, with U = 1 eV on Np: Np, majority 1.00 × 3, 0.18, 0.17 × 2, 0.00 and minority 0.10 × 2, 0.09, 0.03, 0.02 × 2, 0.00. These 5f orbitals are found without spin–orbit coupling, which would mix them, so the real states are combinations of them.", "The electrons with a U may settle in several states, and this is the lowest that a search found in this cell."]}, "run_times": {"relaxation_and_ground_state": ["The learned potential PET-OMat, first guess at the structure, which DFT may not use (9 atoms): 8 s on 4 vCPUs (AMD EPYC).", "r²SCAN+U single point, 9 runs (spin-polarised): from 21 s (9 atoms, 16 k-points, light settings) to 72 s (18 atoms, 8 k-points, light settings) on 4 vCPUs (Intel Xeon), summing to 6.6 min.", "r²SCAN+U search for the lowest filling of the orbitals, 2 runs (spin-polarised, light settings): 48 s (18 atoms, 4 k-points) and 2.1 min (9 atoms, 2×2×2 k-mesh) on 4 vCPUs (Intel Xeon).", "r²SCAN+U relaxation (9 atoms, 3×3×3 k-mesh, spin-polarised, 8 steps): 3.1 min on 4 vCPUs (Intel Xeon).", "r²SCAN+U relaxation, 3 runs (spin-polarised, 2 steps): from 19 s (9 atoms, 5×5×5 k-mesh) to 48 s (9 atoms, 128 k-points) on 16 vCPUs, summing to 99 s.", "r²SCAN+U single point with band energies, 3 runs (18 atoms, spin-polarised): from 21 s (8 k-points, bands at 11 k-points) to 61 s (64 k-points, bands at 26 k-points) on 16 vCPUs (Intel Xeon), summing to 1.8 min.", "r²SCAN+U+SOC single point with band energies, 2 runs (18 atoms, 8 k-points): 4.6 min (bands at 11 k-points) and 25 min (with a search for the band edges over many further k-points) on 16 vCPUs (Intel Xeon).", "Together these used 9.7 vCPU-hours."]}}